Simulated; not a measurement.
{"step": "CH3CH2C* → CH3CHC* + H*", "face": "C54-TiSi₂(111)", "about": "Part of a network of reactions for the thermal atomic layer deposition of TiSi2 on itself. The slab was cut from the crystal at rev-vdW-DF2's lattice (a = 4.805, b = 8.267, c = 8.541 Å), and is 6.9 Å thick, with its lowest 42% of atoms held and Si outermost. In rev-vdW-DF2 it had the lowest surface energy of 26 endings of 9 low-index faces that aren't polar, each in its smallest cell, at chemical potentials midway between those of the film's equilibria with its two neighbouring solids. In rev-vdW-DF2's tests of this slab with Cl, CO and an adatom, a finer k-mesh than the energies' moved an energy of adsorption by up to 0.01 eV (1.1%), a wider cell (where the site was the same) by 0.006 eV (0.5%), and more held layers by 0.04 eV (3.5%), where the percentages are of those energies' mean size. The film is taken to be this form of the crystal, though it may grow in another, or be amorphous.", "method": "Plane-wave PAW DFT in our DFT code. rev-vdW-DF2 made the structures and vibrations, from starts that learned potentials proposed, and r²SCAN+rVV10, optB88-vdW and RPBE are single points on those structures. optB88-vdW is close kin to rev-vdW-DF2, so their agreement shows little, and RPBE has no dispersion, so it binds large fragments too weakly. A star marks what is adsorbed. Each fragment is alone in its cell on a clean face, where a film that grows is crowded and rough. Energies are electronic, with no zero-point energy unless they say so. The slab is Ti24Si48, with its lowest 30 atoms held, in a cell of 1.36 nm² by 25 Å, with a dipole correction. Its k-mesh is 2×2 shifted for structures and 3×3 for energies, which are extrapolated from a Gaussian smearing of 0.2 eV. Each energy had a search for lower electronic states. rev-vdW-DF2's also tested for a magnet, and the other methods have spin only where it found one. Wavenumbers are with the slab held still, so by the reduced mass the stretch of a bond to one of its atoms is too low, by up to about half where that atom is much the lighter. Reactants and products are each at their lowest found, and apart, from runs that aren't among those timed here. Atoms count as bonded within 1.22 times the sum of their covalent radii plus 0.1 Å, and hollows of different stacking aren't told apart.", "search": "The learned potential PET-MAD began 18 scans and 40 guesses with the bonds half made, and refined the lowest, which it also tried at 24 other places. Another learned potential climbed from 32 copies of the lowest tops. DFT tried 2 of the lowest paths, and a lower one may exist. Moves between sites and conformers are taken to be faster than the step. One calculator jumped between all these structures, which is the likely cause of any warning on its trajectory's energy.", "known_errors": ["Against 15 barriers of small molecules on Ru, Rh, Ir and NiAl, derived from measurements (three are those of functionals that match molecular beams, one of them RPBE), the mean absolute error was 0.41 eV (46% of the mean size) in rev-vdW-DF2, 0.50 (55%) in r²SCAN+rVV10, 0.35 (39%) in optB88-vdW and 0.16 (18%) in RPBE. On average rev-vdW-DF2 put the 7 from the gas 0.56 eV (77%) too low, the 5 splittings on the surface 0.29 eV (31%) too low and the 3 recombinations 0.28 eV (22%) too high. In rev-vdW-DF2, 29 differences between them of over 0.2 eV (0.87 on average) were 58% off, and 86% had the right sign. So rev-vdW-DF2 missed our pass mark (0.2 eV and 25%, with differences under 50% off and 85% right in sign). RPBE met it. Trends between faces are barely tested. No measured case had a halogen, a precursor or a large ligand, or was on Mo or a silicide.", "A random 162 steps were searched again on PET-MAD alone, about three times as hard and from another seed. In rev-vdW-DF2 its top was over 0.1 eV lower (about 14% of a typical barrier) in 24, and that much higher in 11. Only 10 of the lower ones were converged saddles that lead to the products, and those were at most 0.5 eV lower.", "As a test of the program alone, VASP made r²SCAN+rVV10 single points on the same structures for 1099 steps of smaller fragments without spin. Its barriers differed from our DFT code's by a mean 0.004 eV (0.6% of their mean size), and by at most 0.03."], "outcome": "The top is a saddle that was converged on DFT's forces, with a negative curvature along its mode. DFT relaxations from its two sides gave the structures before and after it. Those could stop at 0.05 eV/Å, so either may be a shelf and no true minimum.", "top_above_the_reactants_eV": {"rev-vdW-DF2": 0.6, "r²SCAN+rVV10": 0.63, "optB88-vdW": 0.61, "RPBE": 0.69, "range": "0.09 eV, 14% of their mean size (0.03 eV without RPBE)"}, "reaction_energy_eV": {"rev-vdW-DF2": 0.14, "r²SCAN+rVV10": 0.16, "optB88-vdW": 0.11, "RPBE": 0.2, "range": "0.09 eV, 59% of their mean size (0.05 eV without RPBE)", "signs": "agree"}, "rates": {"about": "By transition-state theory, at kT/h over the highest in free energy of the top and the two sides, with no tunnelling, diffusion or count of equivalent paths. Where two fragments meet, a constant is per site, and is to be multiplied by both coverages. The adsorbate's atoms vibrate harmonically on a rigid slab, with imaginary modes and those under 50 cm⁻¹ raised to that, which understates the entropy of what is loosely bound.", "°C": [200, 300, 400], "forward": {"rev-vdW-DF2_zero_point_change_to_the_top_eV": -0.13, "rev-vdW-DF2_prefactor_over_the_top_at_300_°C_per_s": "1.9e+12", "log10_rate_constant_per_s": {"rev-vdW-DF2": [7.1, 8.1, 8.7], "r²SCAN+rVV10": [6.9, 7.8, 8.5], "optB88-vdW": [7.0, 8.0, 8.7], "RPBE": [6.2, 7.3, 8.1], "range": [0.9, 0.8, 0.6], "range_without_RPBE": [0.2, 0.3, 0.2]}}, "backward": {"rev-vdW-DF2_zero_point_change_to_the_top_eV": -0.02, "rev-vdW-DF2_prefactor_over_the_top_at_300_°C_per_s": "4.1e+12", "log10_rate_constant_per_s": {"rev-vdW-DF2": [7.9, 8.7, 9.3], "r²SCAN+rVV10": [7.7, 8.6, 9.2], "optB88-vdW": [7.5, 8.4, 9.1], "RPBE": [7.6, 8.5, 9.1], "range": [0.4, 0.3, 0.2], "range_without_RPBE": [0.4, 0.3, 0.2]}}}, "in_rev-vdW-DF2": {"apart": {"CH3CH2C*": "C to 2 Si and 2 Ti", "CH3CHC*": "C to 2 Si and 1 Ti; C to 1 Ti", "H*": "H to 1 Si and 1 Ti"}, "along_the_path": {"before": {"eV_against_the_top_on_the_structures_mesh": -0.28, "parting_C2–H3_Å": 1.17, "bonded": "C to 2 Si and 1 Ti; C to 1 Ti; H to 1 Ti"}, "top": {"eV_against_the_top_on_the_structures_mesh": 0.0, "parting_C2–H3_Å": 1.61, "bonded": "C to 2 Si and 1 Ti; C to 1 Ti; H to 1 Ti"}, "after": {"eV_against_the_top_on_the_structures_mesh": -0.3, "parting_C2–H3_Å": 2.49, "bonded": "C to 2 Si and 1 Ti; H to 1 Si and 1 Ti"}}, "at_the_top": {"bonds_to_the_slab_Å": {"C1–Si(s)": [1.84, 1.87], "C1–Ti(s)": [2.24], "C2–Ti(s)": [2.5], "H3–Ti(s)": [1.83]}, "own_bonds_Å": {"C1–C2": 1.42, "C2–H4": 1.1, "C2–C5": 1.52, "C5–H6": 1.1, "C5–H7": 1.1, "C5–H8": 1.1}, "bader_charge_e": -1.84, "bader_charges_e": {"C1": -1.64, "C2": -0.06, "H3": -0.23, "H4": 0.03, "C5": 0.03, "H6": 0.0, "H7": 0.01, "H8": 0.02}, "work_function_eV": {"clean": 4.68, "with_it": 4.34}, "d_band_centre_of_the_bonded_atoms_when_clean_eV": 1.13, "largest_move_of_a_slab_atom_Å": 0.35, "wavenumbers_cm-1": "864i 98 146 239 288 341 446 507 652 762 928 935 1035 1072 1226 1351 1359 1424 1438 1522 2925 2983 3000 3011", "structure_Å": "C1 0.00 0.00 0.77; C2 0.08 -1.16 1.58; H3 0.69 -2.30 0.63; H4 -0.86 -1.57 1.96; C5 1.24 -1.33 2.55; H6 2.20 -1.06 2.08; H7 1.31 -2.36 2.92; H8 1.09 -0.66 3.42; Ti(s) 0.03 -1.52 -0.88; Si(s) -1.20 0.74 -0.46; Si(s) 1.51 0.79 0.07"}}, "run_times": ["a search for a fragment's poses with the learned potential PET-MAD (80 atoms): 277 s on 16 vCPUs (AMD EPYC).", "a search for a step's saddles with the learned potential PET-MAD (80 atoms): 623 s on 16 vCPUs (AMD EPYC).", "rev-vdW-DF2 search for a saddle and its ends in our DFT code, with the learned potential PET-MAD choosing the steps (80 atoms): 339 s on 16 vCPUs (AMD EPYC).", "rev-vdW-DF2 relaxation of a slab in our DFT code (72 atoms): 25 s on 16 vCPUs (AMD EPYC).", "rev-vdW-DF2 single point on a slab in our DFT code, with a search for lower electronic states, 3 runs (72 to 80 atoms): 14 to 295 s each on 16 vCPUs (AMD EPYC).", "r²SCAN+rVV10 single point on a slab in our DFT code, with a search for lower electronic states, 2 runs (72 to 80 atoms): 85 to 146 s each on 16 vCPUs (AMD EPYC).", "optB88-vdW single point on a slab in our DFT code, with a search for lower electronic states, 2 runs (72 to 80 atoms): 27 to 43 s each on 16 vCPUs (AMD EPYC).", "RPBE single point on a slab in our DFT code, with a search for lower electronic states, 2 runs (72 to 80 atoms): 19 to 38 s each on 16 vCPUs (AMD EPYC).", "searches for saddles and their ends with a learned potential, and not DFT (80 atoms): 23 s on one shared H100.", "rev-vdW-DF2 force constants of an adsorbate by finite differences in our DFT code, 2 runs (80 atoms): 309 to 401 s each on 16 vCPUs (AMD EPYC)."]}